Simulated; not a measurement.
{"formula": "MnNiRuZn", "space_group": "P4mm", "property": "magnetocrystalline anisotropy and orbital moments", "method": {"name": "r²SCAN with spin–orbit coupling, in the projected form, by second variation, summed by tetrahedra", "program": "dft", "known_error": "On 20 ferromagnetic metals in our tests, given their measured structures and orders, it had the measured easy direction for 16 and the anisotropy constant within a factor of two for 10, but another order can reverse its sign. r²SCAN has no unique form for spins that can tilt. On 60 random magnets with small cells, in the DFT code but with smearing, older PAW data and coarser k-meshes, the spin–orbit part in its multicollinear form, which we trust less, differed from the projected form's by a median of 21%, and had the other sign for 6. In the projected form, second variation came within 10% of self-consistent runs for 56 of the 58 of those that had both."}, "notes": ["The anisotropy field is 2K/M, the magnetic hardness is √(K/μ₀M²), and the bound on the energy product is for a coercivity as large as that field.", "The anisotropy is for 0 K, and includes the dipolar energy. We haven't tested the orbital moments against measurements.", "The remaining notes are on the crystal's structure and ground state.", "r²SCAN can give a metal moments that are too large, or that the real one lacks, and can choose the wrong order."], "structure": {"cell": {"a": 2.93, "c": 5.877}, "sites": [["Mn", "1a", 0, 0, 0], ["Ni", "1b", 0.5, 0.5, 0.243], ["Ru", "1b", 0.5, 0.5, 0.7521], ["Zn", "1a", 0, 0, 0.4764]], "relaxed_in": "r²SCAN", "starting_structure": "a calculated one from the Alexandria database"}, "values": {"anisotropy_constant_MJ_per_m3": 3.65, "anisotropy_energy_meV_per_magnetic_atom": 0.57, "easy_axis": "c", "direction_is_clear_of_the_k_point_error": true, "anisotropy_field_T": 12, "magnetic_hardness_parameter": 2.69, "bound_on_the_energy_product_kJ_per_m3": 126, "spin_magnetisation_T": 0.79, "orbital_moments_μB": {"spins along c": {"Mn": 0.032, "Ni": 0.039, "Ru": 0.087}, "spins along a": {"Mn": 0.02, "Ni": 0.036, "Ru": 0.054}}}, "ground_state": {"method": "r²SCAN", "program": "dft", "energy_above_hull_meV_per_atom": 47, "magnetic_order": "ferromagnetic"}, "notes_on_the_results": {"notes": ["Spin–orbit coupling is added to the collinear state by second variation. In r²SCAN the spin moments within atomic spheres are Mn 3.35, Ni 0.67, Ru −0.48 μB. The magnetic atoms are taken to be those of Mn and Ni.", "The easy axis is c. Spins at right angles to it, along a, cost 0.57 meV per magnetic atom more, so K = 3.65 MJ/m³, to within about 0.14 from the k-points and how they are summed.", "In meV per magnetic atom, the energy along a less that along c is made of +0.63 from spin–orbit coupling in second variation with smearing, −0.01 from removing the smearing and −0.05 from the dipolar fields between the atoms (without a sample's shape). Half the change in each element's spin–orbit energy is Mn −0.06, Ni +0.04, Ru +0.63, Zn +0.02. That splits what two elements cause together equally between them, and would add up to the first part if second order were exact.", "Orbital moments are means over a site's atoms, projected on orthogonalised (Löwdin) atomic orbitals, in second variation, and positive where parallel to the atom's spin.", "The dipolar part is summed over the spin density of the run without spin–orbit coupling. It leaves out each atom's field on itself, taking an atom to be all the points that lie nearest to it.", "In its projected form, r²SCAN sees the spin density only along the direction that is being tested, so a tilt of the spins away from that direction has no exchange field.", "The finest k-mesh has 9,464 points. The directions' energies are summed on it by tetrahedra, which have no smearing but converge more slowly with the k-mesh. The density, the spin and orbital moments and the elements' shares have a Gaussian smearing of 0.1 eV. The PAW data and the cutoff, of 528 eV, are the defaults of the DFT code."]}, "run_times": {"this_property": ["r²SCAN single point (4 atoms, 1,183 k-points, spin-polarised): 29 s on 4 vCPUs (Intel Xeon).", "NumPy and SciPy, dipolar sum over the spin density: 3 s on 4 vCPUs (Intel Xeon).", "r²SCAN single point with force-theorem magnetic anisotropy, continued from the converged state (4 atoms, 1,183 k-points, 9,464-point k-mesh for the non-self-consistent bands, spin-polarised): 2.9 min on 4 vCPUs (Intel Xeon).", "Together these used 14 vCPU-minutes."]}}